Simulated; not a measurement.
{"property": "binding energies and charge levels of a defect pair", "host": "bulk hexagonal BN", "formula": "BN", "space_group": "P6_3/mmc", "defect": "N on a site of B next to an interstitial H", "symbol": "N_B–H_i", "method": "The defects' values and the gaps are calculated by DFT, and not measured. The main ones are the hybrid HSE06's, with PBE0's and r²SCAN's beside them where those were obtained. The program is the DFT code, a plane-wave PAW code, at 420 eV, with one mean-value k-point in each supercell. In every functional the cell is held at the measured lattice, and the host's sites and the distances between them are r²SCAN's. At each charge r²SCAN relaxed many starts in the small cell (sites, bonds made or broken, spins and random moves), and the best of those in the main cell. HSE06 then relaxed the best few at the charges that might be stable, with further starts where a carrier might settle on one atom. PBE0, whose gap is wider, relaxed HSE06's lowest states again. Charged cells have Kumagai and Oba's correction (Phys. Rev. B 89, 195205), by our own code, with the static permittivity. Band edges are the perfect crystal's in the same functional, a hybrid's from a coarse mesh plus r²SCAN's change to a fine one, and they aren't shifted to the measured gap. As a check of the size, r²SCAN's lowest structures were relaxed again in the large cell. There is no spin–orbit coupling, dispersion term or vibrational energy. Each run's spin is collinear and fixed. Open shells with no net spin were tried only on dangling bonds in a covalent crystal, or where some moments had turned over by themselves. Holes on separate anions were mostly tried only with parallel spins, so their net spin is undecided.", "known_error": "Against 60 measured levels of pairs, most of them in Si and none a deep one in an oxide, this method's HSE06 missed by 0.09 eV on average and by at most 0.42, so close levels or spins may be in the wrong order, and 14 of the 60 came out metastable or at or beyond a band's edge. Against 18 measured binding energies HSE06 missed by 0.21 eV on average and by at most 0.74, nearly always binding too strongly. Other functionals' values weren't checked against measurements. Levels in wide-gap oxides and nitrides are probably less sure, since they move with the share of exact exchange. The large cell moved about 95% of r²SCAN's levels and bindings by 0.09 eV or less, though it tends to move a layered host's further. Searching 61 defects again, with three times the random moves, found a lower state in HSE06 for 5 of them, by 0.2 to 0.5 eV, and at 7 of 183 stable charges.", "definitions": "The two parts are nearest neighbours of their kinds of site, and an interstitial lies beside its partner or on an atom beside it. A binding energy is the separate parts' energy less the pair's, so it's positive where they attract. At a fixed charge the parts share it in the cheapest way that their counted states allow, which may leave a hole (h⁺) or an electron (e⁻) to the crystal. At a given Fermi level each has its own stable charge, and electrons come and go at that level. A neutral defect is the lowest of its neutral state and its charged ones with their carriers given to the crystal, at the band's edge or self-trapped. Each charge has the lowest sites, shape and spin that were found for it, so a level may join states on unlike sites. Levels are thermodynamic. Stable charges, structures and unlabelled values are HSE06's. A level at or just beyond an edge is of a localised state, and may lie inside the real gap, above all where HSE06's is too narrow. Another functional's values are for the same charges, from its own valence band, and may lie outside its own gap. They're left out where no such state was obtained in it, or its lowest isn't counted. A state isn't counted if a carrier has over 30% of its weight spread on the far half of the atoms, so shallow, hydrogen-like levels are missing, and such a donor or acceptor shows as charged across the gap. Nor is one in which the host breaks down at an extreme charge, by joining its anions with more holes than the parts bring or by further atoms leaving their sites, though most that have a milder charge's shape do count, as do most pairs with v_O at +2. Such states weren't searched in full. A state's energy is its cell's less the perfect cell's, with its electrons exchanged at the valence band's top and no reservoir for its atoms. Its nearest atoms are in Å from its middle. An atom's moment is the spin in its share of the cell, which can be a neighbour's dangling bond's. A small v is a vacancy.", "notes_with_values_in_HSE06_unless_they_name_another_method": ["Some of these results are doubtful; see the notes after them."], "band_gap_eV": {"HSE06": 5.55, "PBE0": 6.3, "r2SCAN": 4.79}, "binding_energies": {"at_fixed_charge": [{"reaction": "N_B(0) + H_i(+1) → N_B–H_i(+1)", "binding_eV": {"HSE06": 1.39, "PBE0": 1.4, "r2SCAN": 1.36, "r2SCAN_in_the_large_cell": 1.33}}, {"reaction": "N_B(0) + H_i(0) → N_B–H_i(0)", "binding_eV": {"HSE06": 2.52, "PBE0": 2.54, "r2SCAN": 2.5, "r2SCAN_in_the_large_cell": 2.5}}, {"reaction": "N_B(0) + H_i(-1) → N_B–H_i(-1)", "binding_eV": {"HSE06": 1.14, "PBE0": 1.14, "r2SCAN": 1.11, "r2SCAN_in_the_large_cell": 1.08}}, {"reaction": "N_B(-1) + H_i(-1) → N_B–H_i(-2)", "doubt": "Undecided, since in HSE06 it would move by -0.3 eV with the rearranged states that aren't counted.", "binding_eV": {"HSE06": 1.78, "PBE0": 1.78, "r2SCAN": 1.61, "r2SCAN_in_the_large_cell": 1.47}}, {"reaction": "N_B(-1) + H_i(-1) + e⁻ → N_B–H_i(-3)", "doubt": "Undecided, since in HSE06 it would move by -0.3 eV with the rearranged states that aren't counted.", "binding_eV": {"HSE06": 2.29}}], "by_fermi_level_in_HSE06": [{"fermi_level": "the valence band's top", "reaction": "N_B(+2) + H_i(+1) + 2 e⁻ → N_B–H_i(+1)", "binding_eV": {"HSE06": -0.81}}, {"fermi_level": "mid-gap", "reaction": "N_B(0) + H_i(+1) + e⁻ → N_B–H_i(0)", "binding_eV": {"HSE06": 1.68}}, {"fermi_level": "the conduction band's bottom", "reaction": "N_B(-1) + H_i(-1) + e⁻ → N_B–H_i(-3)", "doubt": "Undecided, since in HSE06 it would move by -0.3 eV with the rearranged states that aren't counted.", "binding_eV": {"HSE06": 2.29}}], "between_neutral_defects_in_HSE06": {"binding_eV": {"HSE06": 2.52}, "with_their_carriers_in_the_crystal": []}}, "stable_charges_in_HSE06": [1, 0, -1, -2, -3], "charge_transition_levels": [{"transition": "(+1/0)", "above_valence_band_eV": {"HSE06": 2.49, "PBE0": 2.86, "r2SCAN": 1.76, "r2SCAN_in_the_large_cell": 1.73}, "below_conduction_band_in_HSE06_eV": 3.06}, {"transition": "(0/-1)", "above_valence_band_eV": {"HSE06": 3.86, "PBE0": 4.24, "r2SCAN": 3.41, "r2SCAN_in_the_large_cell": 3.44}, "below_conduction_band_in_HSE06_eV": 1.69}, {"transition": "(-1/-2)", "above_valence_band_eV": {"HSE06": 4.58, "PBE0": 4.96, "r2SCAN": 3.95, "r2SCAN_in_the_large_cell": 4.07}, "below_conduction_band_in_HSE06_eV": 0.97}, {"transition": "(-2/-3)", "above_valence_band_eV": {"HSE06": 5.05, "PBE0": 5.43, "r2SCAN": 4.46, "r2SCAN_in_the_large_cell": 4.52}, "below_conduction_band_in_HSE06_eV": 0.51}], "levels_at_or_just_beyond_an_edge_in_HSE06": [{"transition": "(+2/+1)", "above_valence_band_eV": {"HSE06": -0.18, "PBE0": 0.19, "r2SCAN": -0.65, "r2SCAN_in_the_large_cell": -0.67}, "below_conduction_band_in_HSE06_eV": 5.73, "below_conduction_band_in_PBE0_eV": 6.11}], "parts_alone": {"N_B": {"stable_charges_in_HSE06": [2, 1, 0, -1], "charge_transition_levels": [{"transition": "(+2/+1)", "above_valence_band_eV": {"HSE06": 0.23, "PBE0": 0.58, "r2SCAN": -0.11, "r2SCAN_in_the_large_cell": -0.26}, "below_conduction_band_in_HSE06_eV": 5.32}, {"transition": "(+1/0)", "above_valence_band_eV": {"HSE06": 1.98, "PBE0": 2.35, "r2SCAN": 1.45, "r2SCAN_in_the_large_cell": 1.38}, "below_conduction_band_in_HSE06_eV": 3.57}, {"transition": "(0/-1)", "above_valence_band_eV": {"HSE06": 5.22, "PBE0": 5.6, "r2SCAN": 4.44, "r2SCAN_in_the_large_cell": 4.45}, "below_conduction_band_in_HSE06_eV": 0.33}]}, "H_i": {"stable_charges_in_HSE06": [1, -1], "charge_transition_levels": [{"transition": "(+1/-1)", "above_valence_band_eV": {"HSE06": 3.05, "PBE0": 3.42, "r2SCAN": 2.46, "r2SCAN_in_the_large_cell": 2.46}, "below_conduction_band_in_HSE06_eV": 2.5}], "levels_of_metastable_charges_between": [{"transition": "(+1/0)", "above_valence_band_eV": {"HSE06": 3.61, "PBE0": 4.0, "r2SCAN": 2.9, "r2SCAN_in_the_large_cell": 2.89}, "below_conduction_band_in_HSE06_eV": 1.94}, {"transition": "(0/-1)", "above_valence_band_eV": {"HSE06": 2.48, "PBE0": 2.85, "r2SCAN": 2.02, "r2SCAN_in_the_large_cell": 2.03}, "below_conduction_band_in_HSE06_eV": 3.07}]}}, "states": [{"method": "HSE06", "charge": 3, "stable_for_fermi_levels_eV": null, "net_spin_μB": 0, "structure": "One N lies on a 3-fold site of B, with 3 N at 1.34 Å. One H lies between the sites, with 1 N at 1.02 Å. Those two atoms are 2.25 Å apart.", "energy_eV": {"HSE06": -238.212}, "of_which_Kumagai_Oba_correction_eV": 3.121}, {"method": "HSE06", "charge": 2, "stable_for_fermi_levels_eV": null, "net_spin_μB": 1, "structure": "One N lies on a 3-fold site of B, with 3 N at 1.39 Å. One H lies between the sites, with 1 N at 1.03 Å. Those two atoms are 2.20 Å apart. Its largest moments, in μB, are 0.45 on N, 0.12 on N, 0.12 on N and 0.12 on N.", "energy_eV": {"HSE06": -238.851}, "of_which_Kumagai_Oba_correction_eV": 1.414}, {"method": "HSE06", "charge": 1, "stable_for_fermi_levels_eV": [0.0, 2.49], "net_spin_μB": 0, "structure": "One N lies 0.36 Å from a 3-fold site of B, with 1 H at 1.04 Å and 3 N at 1.45 to 1.46 Å. One H lies between the sites, with 1 N at 1.04 Å. Those two atoms are 1.04 Å apart.", "energy_eV": {"HSE06": -239.032}, "of_which_Kumagai_Oba_correction_eV": 0.368, "nearest_atoms": ["N 0.00 0.00 -0.52", "H 0.00 0.00 0.52", "N 1.22 -0.70 -0.89", "N -1.22 -0.70 -0.89", "N 0.00 1.41 -0.89", "N 0.00 -0.01 2.39"], "next_state_found": {"method": "HSE06", "higher_by_eV": {"HSE06": 0.81}, "net_spin_μB": 0, "structure": "One N lies 0.54 Å from a 3-fold site of B, with 2 N at 1.31 Å. One H lies between the sites, with 1 N at 1.00 Å. Those two atoms are 2.02 Å apart."}}, {"method": "HSE06", "charge": 0, "stable_for_fermi_levels_eV": [2.49, 3.86], "net_spin_μB": 1, "structure": "One N lies 0.73 Å from a 3-fold site of B, with 2 N at 1.40 Å. One H lies between the sites, with 1 N at 1.00 Å. Those two atoms are 1.99 Å apart. Its largest moments, in μB, are 0.65 on N.", "energy_eV": {"HSE06": -236.545}, "of_which_Kumagai_Oba_correction_eV": 0, "nearest_atoms": ["N -0.43 -0.26 0.86", "H 0.43 0.26 -0.86", "N 1.26 0.73 -0.55", "N -0.34 -1.57 0.37", "N -1.51 0.48 0.37"], "next_state_found": {"method": "HSE06", "higher_by_eV": {"HSE06": 0.05}, "net_spin_μB": 1, "structure": "One N lies 0.72 Å from a 3-fold site of B, with 2 N at 1.40 Å. One H lies between the sites, with 1 N at 1.00 Å. Those two atoms are 1.99 Å apart. Its largest moments, in μB, are 0.66 on N."}}, {"method": "HSE06", "charge": -1, "stable_for_fermi_levels_eV": [3.86, 4.58], "net_spin_μB": 0, "structure": "One N lies between the sites, with 3 B at 1.44 to 1.66 Å and 1 H at 1.59 Å. One H lies between the sites, with 1 N at 1.02 Å. One N lies 0.65 Å from a 3-fold site of B, with 1 H at 1.02 Å and 2 N at 1.44 Å. A 3-fold site of N is empty, 1.09 Å from the N, 0.81 Å from the H and 1.81 Å from the N.", "energy_eV": {"HSE06": -232.685}, "of_which_Kumagai_Oba_correction_eV": 0.301, "nearest_atoms": ["N 0.73 0.43 -0.96", "H -0.21 -0.13 0.19", "N -0.99 -0.58 0.68", "N -0.88 -1.92 0.16", "N -2.10 0.19 0.16", "B 1.79 -0.38 -0.40", "B 0.57 1.75 -0.40", "B 0.50 0.30 -2.60"], "next_state_found": {"method": "HSE06", "higher_by_eV": {"HSE06": 0.06}, "net_spin_μB": 0, "structure": "One N lies 0.86 Å from a 3-fold site of B, with 1 H at 1.07 Å and 2 N at 1.44 Å. One H lies between the sites, with 1 N at 1.07 Å. Those two atoms are 1.07 Å apart."}}, {"method": "HSE06", "charge": -2, "stable_for_fermi_levels_eV": [4.58, 5.05], "net_spin_μB": 1, "structure": "One H lies between the sites, with 1 N at 1.05 Å. One N lies between the sites, with 1 N at 1.34 Å and 2 B at 1.50 to 1.57 Å. A 3-fold site of B is empty, 0.60 Å from the H and 2.21 Å from the N. Those two atoms are 2.74 Å apart. Its largest moments, in μB, are 0.51 on N and 0.34 on N.", "energy_eV": {"HSE06": -228.102}, "of_which_Kumagai_Oba_correction_eV": 1.241, "nearest_atoms": ["H -0.92 0.04 -0.59", "N 1.28 -0.21 1.01", "N -1.75 -0.61 -0.55", "N 0.90 -0.68 -0.19", "B 2.13 0.20 -0.15", "N -0.40 1.66 -0.64", "B 0.96 -0.51 2.52", "B -2.94 0.15 -0.50"], "next_state_found": {"method": "HSE06", "higher_by_eV": {"HSE06": 0.08}, "net_spin_μB": 1, "structure": "One H lies between the sites, with 1 N at 1.05 Å. One N lies 0.73 Å from a 3-fold site of N, with 1 N at 1.42 Å and 2 B at 1.51 to 1.52 Å. A 3-fold site of B is empty, 0.57 Å from the H and 1.74 Å from the N. Those two atoms are 2.17 Å apart. Its largest moments, in μB, are 0.42 on N and 0.42 on N."}}, {"method": "HSE06", "charge": -3, "stable_for_fermi_levels_eV": [5.05, 5.55], "net_spin_μB": 0, "structure": "One N lies between the sites, with 3 B at 1.53 to 1.61 Å and 1 N at 1.58 Å. One H lies between the sites, with 1 N at 1.04 Å. A 3-fold site of B is empty, 2.11 Å from the N and 0.51 Å from the H. Those two atoms are 2.40 Å apart.", "energy_eV": {"HSE06": -223.057}, "of_which_Kumagai_Oba_correction_eV": 2.853, "nearest_atoms": ["N -1.09 -0.77 0.69", "H 0.59 0.63 -0.31", "N 0.48 1.67 -0.30", "N 1.79 -0.62 -0.18", "B -2.01 0.01 -0.26", "B -0.85 -1.96 -0.26", "N -0.80 -0.61 -0.86", "B -0.75 -0.58 2.25"], "next_state_found": {"method": "HSE06", "higher_by_eV": {"HSE06": 0.49}, "net_spin_μB": 2, "structure": "One N lies between the sites, with 3 B at 1.57 to 1.59 Å. One H lies between the sites, with 1 N at 1.02 Å. One N lies between the sites, with 1 H at 1.02 Å and 3 B at 1.60 to 1.61 Å. A 3-fold site of N is empty, 1.13 Å from the N, 1.29 Å from the H and 1.07 Å from the N. A 3-fold site of B is empty, 2.01 Å from the N, 0.97 Å from the H and 1.82 Å from the N. The two empty sites are 1.45 Å apart. Its largest moments, in μB, are 0.82 on N, 0.46 on N and 0.44 on N."}}, {"method": "HSE06", "charge": -4, "stable_for_fermi_levels_eV": null, "net_spin_μB": 1, "structure": "One N lies between the sites, with 3 B at 1.56 to 1.60 Å. One H lies between the sites, with 1 N at 1.05 Å. One N lies between the sites, with 1 H at 1.05 Å and 3 B at 1.58 to 1.60 Å. A 3-fold site of N is empty, 1.14 Å from the N, 1.28 Å from the H and 1.05 Å from the N. A 3-fold site of B is empty, 2.01 Å from the N, 0.90 Å from the H and 1.79 Å from the N. The two empty sites are 1.45 Å apart. Its largest moments, in μB, are 0.81 on N.", "energy_eV": {"HSE06": -217.425}, "of_which_Kumagai_Oba_correction_eV": 4.99}, {"method": "HSE06", "charge": -5, "stable_for_fermi_levels_eV": null, "net_spin_μB": 0, "structure": "One N lies between the sites, with 3 B at 1.48 to 1.50 Å. One H lies between the sites, with 1 N at 1.04 Å. One N lies between the sites, with 1 H at 1.04 Å and 3 B at 1.56 to 1.63 Å. A 3-fold site of N is empty, 1.17 Å from the N, 1.23 Å from the H and 1.06 Å from the N. A 3-fold site of B is empty, 2.11 Å from the N, 0.92 Å from the H and 1.82 Å from the N. The two empty sites are 1.45 Å apart. Of the host's other atoms, these have drawn together: B–N from 3.33 to 1.65 Å.", "energy_eV": {"HSE06": -211.109}, "of_which_Kumagai_Oba_correction_eV": 7.944}], "search": {"charges_tried": [-5, -4, -3, -2, -1, 0, 1, 2, 3, 4, 5], "r2SCAN_relaxations_in_the_small_cell": 446, "r2SCAN_relaxations_in_the_main_cell": 57, "HSE06_relaxations": 29}, "host_crystal": {"lattice": "measured (Wyckoff, Crystal Structures, volume 1, 1963), with the atoms relaxed in r²SCAN", "primitive_cell_Å": ["2.5040 0.0000 0.0000", "-1.2520 2.1685 0.0000", "0.0000 0.0000 6.6610"], "atoms_Å": ["B 0.0000 1.4457 1.6652", "B 1.2520 0.7228 4.9958", "N 0.0000 1.4457 4.9958", "N 1.2520 0.7228 1.6652"], "static_permittivity_in_r2SCAN_xx_yy_zz": [6.2, 6.2, 3.1], "supercells": {"small": {"atoms": 96, "nearest_image_Å": 10}, "main": {"atoms": 168, "nearest_image_Å": 12.8, "matrix": [[-2, 3, -1], [-2, 3, 1], [5, 3, -1]], "k_point": [0.23, 0.27, 0.25]}, "large": {"atoms": 344, "nearest_image_Å": 15.9}}}, "notes_on_the_results": {"notes_with_values_in_HSE06_unless_they_name_another_method": ["N_B–H_i(-1) has more of the host's atoms off their sites than at +3, so its further carriers may be held by the rearranged host as much as by the defect.", "N_B–H_i(-3) has more electrons than such parts usually hold, near the conduction band, so some may be the host's own.", "N_B–H_i(-3) has a charge correction of 2.9 eV, so its energy is less sure.", "N_B–H_i(-4) has a state in which atoms of the host have left their sites to take the further electrons, which isn't counted. It would lie under the more positive charges for a Fermi level above 5.08 eV.", "N_B(+2) moves, in r²SCAN, by +0.20 eV in the large cell, so its energy isn't converged with the size.", "N_B(-2) has a state in which atoms of the host have left their sites to take the further electrons, which isn't counted. It would lie under the more positive charges for a Fermi level above 5.09 eV.", "N_B(-1) has a state in which atoms of the host have left their sites to take the further electrons, which isn't counted. It would lie under the more positive charges for a Fermi level above 4.90 eV. The state that is given lies 0.33 eV above it.", "No state of H_i(-2) was found, as each relaxation that ended had changed it into other defects or distorted the whole cell."]}, "run_times": ["search of many r²SCAN relaxations, four at a time, in the small cell, 15 runs (96 to 97 atoms): 316 to 1,171 s each on 16 vCPUs (AMD EPYC).", "r²SCAN relaxation, in the main cell, 58 runs: 29 to 212 s each on 8 vCPUs (AMD EPYC, Intel Xeon).", "HSE06 band edges, in the primitive cell (4 atoms): 6 s on 32 vCPUs (AMD EPYC).", "r²SCAN band edges, in the primitive cell, 2 runs (4 atoms): 7 s each on 32 vCPUs (AMD EPYC).", "HSE06 relaxation, in the main cell, 30 runs: 5 to 17 s each on one H100.", "r²SCAN relaxation, in the large cell, 9 runs: 4 to 9 s each on one H100.", "PBE0 relaxation, in the main cell, 9 runs: 4 to 9 s each on one H100.", "PBE0 band edges, in the primitive cell (4 atoms): 7 s on 32 vCPUs (AMD EPYC)."]}